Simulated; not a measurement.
{"formula": "LaAl3", "space_group": "P6_3/mmc", "property": "relaxed structure and ground state", "method": {"name": "r²SCAN", "program": "dft", "in_general": "The crystal is relaxed with density functional theory in a plane-wave PAW code, using r²SCAN, a meta-GGA functional, with spin. DFT starts from a learned potential's guess (PET-MAD or PET-OMat) where that lies near the starting structure, and from the starting structure too where the guess goes far. A few collinear magnetic orders are tried wherever a moment survives, and the relaxation keeps the starting symmetry unless such an order lowers it. All this is at 0 K, for perfectly ordered crystals, without zero-point energy, spin–orbit coupling, a Hubbard U or long-range dispersion forces."}, "structure": {"cell": {"a": 6.732, "c": 4.57}, "sites": [["La", "2c", "1/3", "2/3", 0.25], ["Al", "6h", 0.8638, 0.7276, 0.25]], "relaxed_in": "r²SCAN", "starting_structure": "a calculated one from the Materials Project", "before_relaxation": {"space_group": "P6_3/mmc", "cell": {"a": 6.695, "c": 4.622}, "sites": [["La", "2c", "1/3", "2/3", 0.25], ["Al", "6h", 0.8645, 0.729, 0.25]]}}, "values": {"volume_Å3_per_atom": 22.42, "density_g_per_cm3": 4.07, "formation_energy_eV_per_atom": -0.481, "cohesive_energy_eV_per_atom": 4.16, "band_gap_eV": 0.0, "magnetic_order": "none"}, "notes_on_the_results": {"notes": ["Relaxed LaAl₃: space group P6_3/mmc, 8 atoms in the primitive cell, 22.42 Å³ per atom, 4.07 g/cm³", "Neighbours: La has 12 Al (6 at 3.24 and 6 at 3.38 Å) [distorted anticuboctahedron]. Al has 6 Al (2 at 2.75 and 4 at 2.78 Å) and 4 La (2 at 3.24 and 2 at 3.38 Å).", "Formation energy: −0.481 eV per atom, from double hcp La (space group P6_3/mmc) and fcc Al (space group Fm-3m).", "Cohesive energy: 4.16 eV per atom, from free atoms. The elements' own are La 3.93, Al 3.59. The calculated values leave out spin–orbit coupling, which lowers the cohesive energy of this crystal by 0.02 eV per atom, to 4.14. That estimate has only the changes in the elements' own cohesive energies.", "Magnetism: no moments survive from a start with parallel spins.", "Band gap (r²SCAN): none, so it is a metal. The density of states at the Fermi level, averaged over about 0.1 eV, is 0.34 per eV per atom."]}, "run_times": {"this_calculation": ["r²SCAN single point, 4 runs (8 atoms): from 5 s (216 k-points, spin-polarised, light settings) to 8 s (80 k-points, spin-polarised) on 4 vCPUs (AMD EPYC), summing to 26 s.", "r²SCAN relaxation (8 atoms, 288 k-points, 6 steps): 12 s on 4 vCPUs (AMD EPYC).", "r²SCAN relaxation (8 atoms, 704 k-points, 5 steps): 5 s on 16 vCPUs (AMD EPYC).", "r²SCAN single point with band energies (8 atoms, 324 k-points, bands at 130 k-points): 16 s on 4 vCPUs (AMD EPYC).", "Together these used 4.9 vCPU-minutes."]}}